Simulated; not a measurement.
{"formula": "CsLu7S11", "space_group": "Cmce", "property": "relaxed structure and ground state", "method": {"name": "vdW-DF-cx", "program": "VASP 6.6.1", "in_general": "The crystal is relaxed with density functional theory in VASP, a plane-wave PAW code, using vdW-DF-cx, a nonlocal van der Waals functional, with spin. DFT starts from a learned potential's guess (PET-MAD or PET-OMat) where that lies near the starting structure, and from the starting structure too where the guess goes far. A few collinear magnetic orders are tried wherever a moment survives, and the relaxation keeps the starting symmetry unless such an order lowers it. All this is at 0 K, for perfectly ordered crystals, without zero-point energy, spin–orbit coupling or a Hubbard U. VASP gives the energies, forces and stresses, and our own optimiser moves the atoms and the cell, with the stress corrected for the finite cutoff."}, "structure": {"cell": {"a": 15.107, "b": 13.253, "c": 18.643}, "sites": [["Cs", "8f", 0, 0.0882, 0.0937], ["Lu", "8c", 0.25, 0.25, 0], ["Lu", "8d", 0.3763, 0, 0], ["Lu", "8f", 0, 0.0958, 0.6754], ["Lu", "16g", 0.127, 0.174, 0.3274], ["Lu", "16g", 0.2438, 0.0802, 0.841], ["S", "8e", 0.25, 0.2622, 0.25], ["S", "8f", 0, 0.0749, 0.41], ["S", "8f", 0, 0.2374, 0.2463], ["S", "16g", 0.1257, 0.1619, 0.5824], ["S", "16g", 0.1271, 0.1725, 0.9169], ["S", "16g", 0.1293, 0.0018, 0.7456], ["S", "16g", 0.2454, 0.0859, 0.4176]], "relaxed_in": "vdW-DF-cx", "starting_structure": "a measured one from the Crystallography Open Database", "before_relaxation": {"space_group": "Cmce", "cell": {"a": 15.228, "b": 13.357, "c": 18.777}, "sites": [["Cs", "8f", 0, 0.0896, 0.0911], ["Lu", "8c", 0.25, 0.25, 0], ["Lu", "8d", 0.3768, 0, 0], ["Lu", "8f", 0, 0.0969, 0.6758], ["Lu", "16g", 0.1271, 0.1743, 0.3265], ["Lu", "16g", 0.2432, 0.0795, 0.8411], ["S", "8e", 0.25, 0.2638, 0.25], ["S", "8f", 0, 0.0742, 0.4089], ["S", "8f", 0, 0.2363, 0.246], ["S", "16g", 0.1264, 0.1603, 0.5821], ["S", "16g", 0.1277, 0.1727, 0.9165], ["S", "16g", 0.1295, 0.0023, 0.7449], ["S", "16g", 0.2438, 0.0862, 0.4177]]}}, "values": {"volume_Å3_per_atom": 24.56, "density_g_per_cm3": 6.09, "formation_energy_eV_per_atom": -2.089, "band_gap_eV": 1.71, "least_direct_gap_eV": 1.81, "magnetic_order": "none"}, "measured": ["Measured at an unlisted temperature: a = 15.228 Å, b = 13.357 Å and c = 18.777 Å (Lin et al., Inorganic Chemistry, 2012; COD 4328906). The relaxed volume is 2.3% smaller. In the measured cell, the relaxed fractional coordinates put every atom within 0.06 Å of its measured place."], "notes_on_the_results": {"notes": ["Relaxed CsLu₇S₁₁: space group Cmce, 76 atoms in the primitive cell, 24.56 Å³ per atom, 6.09 g/cm³", "Neighbours: Cs has 11 S at 3.46 to 3.98 Å. Lu1, Lu2, Lu3, Lu4 and Lu5 have 6 S at 2.57 to 2.79 Å [LuS₆ octahedron, angles 83 to 99°]. S1 has 4 Lu (2 at 2.63 and 2 at 2.69 Å). S2 has 5 Lu (2 at 2.70, 1 at 2.77 and 2 at 2.79 Å). S3 has 3 Lu (1 at 2.57 and 2 at 2.58 Å) and 1 Cs at 3.46 Å. S4, S6 and S7 have 4 Lu at 2.63 to 2.72 Å and 1 Cs at 3.77 to 3.85 Å. S5 has 3 Lu (1 at 2.57 and 2 at 2.63 Å) and 2 Cs at 3.96 and 3.98 Å. The shortest Lu–Lu distance is 3.40 Å.", "Formation energy: −2.089 eV per atom, from bcc Cs (space group Im-3m), hcp Lu (space group P6_3/mmc) and orthorhombic S₈ (space group Fddd).", "Magnetism: no moments survive from a start with parallel spins.", "Band gap (vdW-DF-cx): 1.71 eV, indirect, from Γ to the zone-boundary point k = (1, 0, 0). The least direct gap is 1.81 eV, at the zone-boundary point k = (1, 0, 0). Here k is in the reciprocal axes of the conventional cell."]}, "run_times": {"this_calculation": ["The learned potential PET-MAD, first guess at the structure, which DFT may not use (76 atoms): 10 s on 4 vCPUs (Intel Xeon).", "VASP, vdW-DF-cx single point, 2 runs (76 atoms): 35 min (16 k-points) and 36 min (4 k-points, spin-polarised, light settings) on 32 vCPUs.", "The learned potential PET-OMat, finite-difference Hessian to precondition DFT's relaxation (76 atoms): 17 s on 4 vCPUs (Intel Xeon).", "VASP, vdW-DF-cx relaxation (76 atoms, 4 k-points, 10 steps): 2.2 h on 32 vCPUs (AMD EPYC).", "VASP, vdW-DF-cx single point with band energies (76 atoms, 8 k-points, bands at 20 k-points): 1.7 h on 32 vCPUs (Intel Xeon).", "Together these used 163 vCPU-hours."]}}